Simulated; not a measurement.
{"material": "amorphous Ti₄₉B₃₁Ta₂₀", "nominal_atomic_percent": {"B": 31.0, "Ta": 20.0, "Ti": 49.0}, "how_its_cells_were_made": "The learned potential PET-MAD-S 1.6 cooled 6 melts of about 100 atoms (starting temperature 3900 to 4500 K) at 110 to 120 K/ps, with its pressure corrected to DFT's, to 45% of their starting temperature, and then to 300 K in a few ps. VASP, in r²SCAN at one k-point, without spin, then relaxed each glass's atoms and volume at 0 K. So fast a quench leaves more disorder than a real glass has, and the composition may really crystallise or unmix.", "cell": "Number 4 of 6. One cell's values scatter about the glass's.", "atoms_in_the_cell": {"B": 32, "Ta": 20, "Ti": 50}, "structure": {"method": "A learned potential's quench, relaxed in r²SCAN by VASP.", "cubic_cell_side_angstrom": 11.195, "positions_angstrom": {"B": [[7.27, 1.37, 9.66], [1.53, 10.61, 9.71], [0.34, 2.62, 5.55], [1.39, 0.84, 2.29], [8.74, 1.87, 6.49], [0.59, 0.81, 9.46], [8.45, 9.04, 8.22], [1.82, 6.51, 5.65], [11.15, 5.29, 8.33], [7.55, 2.7, 3.14], [4.12, 8.88, 9.01], [10.45, 9.79, 4.14], [2.95, 10.81, 5.6], [8.92, 9.24, 1.24], [2.57, 8.64, 1.33], [0.98, 4.51, 11.1], [3.19, 10.23, 9.48], [7.79, 1.41, 0.14], [8.04, 5.02, 7.27], [1.78, 4.12, 1.49], [6.59, 7.35, 10.79], [6.25, 0.09, 5.89], [7.77, 4.42, 0.44], [4.48, 0.53, 5.44], [9.46, 0.84, 0.53], [9.67, 6.56, 3.24], [1.84, 7.68, 2.72], [7.15, 1.56, 6.13], [7.81, 3.03, 10.52], [4.32, 1.54, 11.09], [3.89, 9.7, 2.02], [6.11, 3.87, 3.42]], "Ta": [[11.05, 6.64, 10.36], [3.25, 2.18, 1.73], [2.95, 1.37, 9.24], [8.53, 11.19, 4.95], [10.4, 0.03, 2.41], [7.37, 9.02, 6.14], [1.48, 4.49, 6.51], [0.69, 0.2, 4.95], [4.12, 7.52, 2.81], [7.21, 3.8, 5.43], [2.29, 6.33, 0.79], [6.64, 8.77, 1.47], [3.82, 3.93, 7.85], [2.67, 8.53, 5.08], [0.52, 2.25, 0.52], [7.75, 0.33, 2.21], [8.79, 8.18, 10.32], [3.5, 7.28, 7.45], [10.98, 8.03, 1.72], [2.08, 5.62, 9.17]], "Ti": [[3.32, 0.38, 3.51], [5.52, 3.06, 9.9], [4.05, 3.13, 4.79], [5.92, 1.52, 4.01], [9.19, 6.82, 7.96], [9.08, 2.82, 1.38], [4.57, 6.3, 9.91], [8.59, 8.66, 3.47], [6.51, 6.42, 3.64], [1.12, 2.84, 3.44], [1.54, 9.81, 2.93], [0.8, 3.16, 8.98], [5.26, 1.76, 7.25], [4.05, 5.69, 5.15], [5.28, 11.13, 9.75], [3.19, 3.8, 10.89], [7.72, 0.03, 7.82], [10.93, 5.06, 1.82], [6.32, 8.31, 8.68], [7.99, 10.57, 10.59], [7.25, 5.45, 9.72], [8.54, 6.54, 1.1], [8.51, 6.42, 5.46], [10.75, 1.12, 7.17], [10.58, 9.77, 8.85], [10.86, 10.36, 11.14], [9.82, 4.29, 10.24], [1.72, 10.15, 7.46], [2.63, 10.91, 0.55], [5.28, 7.8, 5.52], [9.56, 2.35, 4.31], [1.9, 8.44, 10.05], [4.47, 8.67, 0.02], [0.06, 7.66, 4.51], [8.25, 4.76, 2.98], [6.03, 5.75, 7.23], [2.53, 1.68, 6.42], [0.65, 7.33, 7.42], [10.07, 9.4, 6.36], [9.61, 1.6, 9.68], [4.55, 10.16, 7.16], [6.22, 2.88, 1.32], [4.07, 4.64, 2.47], [1.87, 5.6, 3.54], [5.32, 0.11, 1.33], [10.73, 4.85, 4.67], [7.59, 3.0, 8.13], [9.92, 3.84, 7.08], [5.62, 9.95, 3.99], [5.88, 5.79, 1.03]]}}, "density": {"method": "The volume that VASP's r²SCAN gave after the learned potential's quench.", "known_error": "Against 31 measured amorphous metals it was 3% high on average, and its root-mean-square error in a change was 9%.", "g_per_cm3": 7.52}, "resistivity": {"method": "Calculated by the Kubo–Greenwood formula, in r²SCAN without spin, by our plane-wave PAW DFT code, at 500 eV on a shifted 3×3×3 mesh. The formula's delta function is broadened to a half-width of 0.1 eV at 1/e of its height. The conductivity is averaged over the axes. The structure is VASP's relaxed one, with no thermal motion, so the temperature enters only by the Fermi function. Spin–orbit coupling, localisation beyond the cell, and a real sample's impurities, voids and surfaces are left out.", "known_error": "It narrowly missed our bar on 93 measured amorphous metals with under 40% of Mn, Fe and Co. It was about 10% low on average, and the root-mean-square error of the logarithm was 26% (32% among films), against 53% for one constant. By a split made afterwards, the 71 that are based on transition metals give 21% against 28%, with 83% of clearly different pairs in the right order, where our bar is 85%. All ten that measure over 300 µΩ cm came out at 0.4 to 0.7 of that. Only one of the 93 held nitrogen, and none was a boride or phosphide of an early transition metal.", "at_300_k_microohm_cm": 186.0, "at_other_broadenings_microohm_cm": {"0.05 eV": 186.0, "0.2 eV": 192.0, "0.4 eV": 186.0}, "notes_on_the_results": {"cautions": ["Among the checked alloys that were calculated at 100 to 200 µΩ cm, one constant did as well as this method (22%), so a small difference from another such alloy may not be real."]}}, "density_of_states": {"method": "Our sums over the same levels, in r²SCAN without spin, by our plane-wave PAW DFT code, each broadened by exp(−x²/s²) with s = 0.15 eV, and counting both spins.", "known_error": "It wasn't checked against measurements. A measured Sommerfeld coefficient is larger than the bare one, by the electrons' coupling to vibrations and spins.", "at_the_fermi_level_per_ev_and_atom": 0.76}, "run_times": ["r²SCAN ground state and Kubo–Greenwood sums in our DFT code (102 atoms): 184 s on 16 vCPUs (AMD EPYC)."]}